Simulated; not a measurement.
{"conductor": "MoSi2 (C11b)", "space_group": "I4/mmm (139)", "shape": "a free-standing (101) film with both faces ending in Si that, as cut, lies 0.99 Å above the next layer, of Mo", "atoms_in_the_bare_cut's_repeat": "Mo4Si8", "cover_on_the_upper_face": "N", "nominal_thickness_nm_at_r²SCAN's_lattice": 1.19, "series": ["The (101) films of MoSi2 (C11b) with both faces ending in Si that, as cut, lies 0.99 Å above the next layer, of Mo, with N on the upper face", "Covers on the 1.19 nm (101) film of MoSi2 (C11b) with both faces ending in Si that, as cut, lies 0.99 Å above the next layer, of Mo"], "about": "The ballistic conductance counts the channels that are open along the current, with the atoms at rest. It's the most that this perfect periodic structure could pass, with ideal contacts, and isn't a resistivity: a real line conducts far less once it's longer than a mean free path, and roughness can scatter its surface's states most.", "method": "Plane-wave PAW DFT in VASP, in r²SCAN, PBEsol and RPBE, at 450 eV, with the datasets N, Si and Mo_pv, about 13 Å of vacuum and no dipole correction. The structure is r²SCAN's, and in PBEsol and RPBE it's scaled evenly to that method's own bulk volume, without being relaxed again. The self-consistent run, which gives the work function, has a Gaussian smearing of 0.06 eV, and k-points that span 60 Å or more. In its fixed potential we took the bands and their slopes at 819 k-points in r²SCAN, on a mesh that is 2 times as fine near the Fermi level. Our own script then continued each level linearly across its cell of that mesh, found the chemical potential at 300 K, and averaged the number of open channels over the electrons' energies. The bulk's values are calculated likewise, along the same direction. The nominal thickness is that of a layer that holds the conductor's atoms at the bulk's mean volume for an atom. The adsorption energy is over the bare film and half of a molecule of N2, at 0 K and with no zero-point energy, so a negative one binds. 1 fΩ m² is 10⁻¹⁵ Ω m², and one quantum is 77.5 µS.", "structure_found_by": "It's a flat cut through the crystal. It keeps r²SCAN's bulk lattice along its plane, in the shortest repeat. PBEsol relaxed all its atoms, both as cut and from a shaken start with no symmetry. The shaken one ended no lower, to within 5 meV, so r²SCAN then relaxed the other. Longer repeats and other packings weren't searched, so it needn't be the lowest form, and a real film might reconstruct or break up. One N atom in each repeat was then set on the upper face at 6 places in turn, and the whole film was shaken and relaxed in PBEsol. Those ended up to 0.95 eV apart, and r²SCAN relaxed the lowest, in any symmetry that it nearly had and that cost it no energy. It did the same for the next that was over 0.02 eV higher, and this is the lower of the two. Other coverages, other orders and starts beneath the face weren't tried. The cover has one atom in each repeat of the bare film, or 7.4 per nm². It's perfectly ordered, so it changes the bands but scatters nothing. Its atoms lie 3.2 Å apart, in rows that are 4.2 Å apart and run at 0° to [010] and 69° to [1-1-1]. r²SCAN's relaxation has 0.1 eV of smearing, and k-points that span 40 Å or more. With those it also tried a start with parallel moments and one with mixed signs. No moment of 0.1 μB stayed that lowers the cell by 3 meV, so the final runs start with no spin.", "tests": "Our sums gave free electrons' exact conductance within 1% in one, two and three dimensions, but they can miscount at a node or a small gap, usually upwards, unless the mesh there is very fine. Several metals' bulk conductances are within about 1% of those that a second code, our DFT code, gave by another method, and CoSi's and CuAl2's within 3%. A finer mesh moved most tested bulks' by at most about 1%. In seven films, of Cu, Ru, Mo, NiAl, MoP, CoSi and NbAs, a cutoff of 600 eV, 5 Å more vacuum, denser k-points or a finer mesh for the bands moved r²SCAN's conductance by at most 1.1%, its excess energy by 0.4% and its work function by 0.03 eV (0.7%). ", "lab_check": "The conductance hasn't been checked against measurements. The work functions missed our check, on 24 clean faces of ten elements, in films of 1.5 nm or more, against Derry, Kern and Worth's recommended values (as arXiv:1902.07811 quotes them). On average r²SCAN's were 0.28 eV (5.9%) off, PBEsol's 0.20 eV (4.2%) and RPBE's 0.41 eV (8.7%), mostly too low, where our mark was 5%. Their changes between faces were 38 to 43% off, against a mark of 35%, though about 89% had the right sign.", "doubts": ["Some of these results are doubtful; see the notes after them."], "results": {"r²SCAN": {"ballistic_conductance_along": {"[010]": {"in_quanta_of_2e2_over_h_per_nm_of_width": 5.09, "per_area_of_the_cross_section_per_fOhm_m2": 0.333, "the_bulk's_per_fOhm_m2": 0.108, "over_the_bulk's": 3.07, "over_the_bare_film's": 0.682, "quanta_with_the_chemical_potential_shifted_by_eV": {"-0.2": 7.66, "-0.1": 5.91, "+0.1": 5.07, "+0.2": 4.33}, "conductivity_over_the_bulk's_if_all_states_had_one_lifetime": 1.52}, "[1-1-1]": {"in_quanta_of_2e2_over_h_per_nm_of_width": 4.32, "per_area_of_the_cross_section_per_fOhm_m2": 0.282, "the_bulk's_per_fOhm_m2": 0.135, "over_the_bulk's": 2.09, "over_the_bare_film's": 0.693, "quanta_with_the_chemical_potential_shifted_by_eV": {"-0.2": 5.29, "-0.1": 4.58, "+0.1": 4.27, "+0.2": 3.62}, "conductivity_over_the_bulk's_if_all_states_had_one_lifetime": 0.944}}, "density_of_states_at_the_chemical_potential_per_eV_and_atom_of_the_conductor": 0.397, "the_bulk's_density_of_states": 0.0679, "mean_of_the_two_faces'_work_functions_eV": 4.97, "adsorption_energy_eV_per_atom": -0.53}, "PBEsol": {"lengths_scaled_by": 0.9975, "ballistic_conductance_along": {"[010]": {"in_quanta_of_2e2_over_h_per_nm_of_width": 5.46, "per_area_of_the_cross_section_per_fOhm_m2": 0.357, "the_bulk's_per_fOhm_m2": 0.118, "over_the_bulk's": 3.04, "over_the_bare_film's": 0.72, "quanta_with_the_chemical_potential_shifted_by_eV": {"-0.2": 7.91, "-0.1": 6.34, "+0.1": 5.19, "+0.2": 4.22}, "conductivity_over_the_bulk's_if_all_states_had_one_lifetime": 1.44}, "[1-1-1]": {"in_quanta_of_2e2_over_h_per_nm_of_width": 4.5, "per_area_of_the_cross_section_per_fOhm_m2": 0.295, "the_bulk's_per_fOhm_m2": 0.156, "over_the_bulk's": 1.89, "over_the_bare_film's": 0.711, "quanta_with_the_chemical_potential_shifted_by_eV": {"-0.2": 5.28, "-0.1": 4.81, "+0.1": 4.25, "+0.2": 3.43}, "conductivity_over_the_bulk's_if_all_states_had_one_lifetime": 0.8}}, "density_of_states_at_the_chemical_potential_per_eV_and_atom_of_the_conductor": 0.457, "the_bulk's_density_of_states": 0.0801, "mean_of_the_two_faces'_work_functions_eV": 4.95, "adsorption_energy_eV_per_atom": -0.53}, "RPBE": {"lengths_scaled_by": 1.0085, "ballistic_conductance_along": {"[010]": {"in_quanta_of_2e2_over_h_per_nm_of_width": 5.35, "per_area_of_the_cross_section_per_fOhm_m2": 0.347, "the_bulk's_per_fOhm_m2": 0.112, "over_the_bulk's": 3.11, "over_the_bare_film's": 0.714, "quanta_with_the_chemical_potential_shifted_by_eV": {"-0.2": 8.15, "-0.1": 6.39, "+0.1": 5.09, "+0.2": 4.12}, "conductivity_over_the_bulk's_if_all_states_had_one_lifetime": 1.46}, "[1-1-1]": {"in_quanta_of_2e2_over_h_per_nm_of_width": 4.47, "per_area_of_the_cross_section_per_fOhm_m2": 0.289, "the_bulk's_per_fOhm_m2": 0.145, "over_the_bulk's": 1.99, "over_the_bare_film's": 0.708, "quanta_with_the_chemical_potential_shifted_by_eV": {"-0.2": 5.3, "-0.1": 4.89, "+0.1": 4.24, "+0.2": 3.34}, "conductivity_over_the_bulk's_if_all_states_had_one_lifetime": 0.851}}, "density_of_states_at_the_chemical_potential_per_eV_and_atom_of_the_conductor": 0.481, "the_bulk's_density_of_states": 0.0802, "mean_of_the_two_faces'_work_functions_eV": 4.82, "adsorption_energy_eV_per_atom": -0.08}}, "agreement_on_the_conductance_per_area": {"[010]": {"range_across_methods_as_percent_of_their_mean": 7, "it_is": "above the bulk's in every method"}, "[1-1-1]": {"range_across_methods_as_percent_of_their_mean": 4, "it_is": "above the bulk's in every method"}}, "inside_the_film": {"about": "In r²SCAN. The shares of the conductance along [010] weigh each state by its projections on the atoms' spheres, which favour d orbitals.", "layers": 12, "spacings_of_the_top_layers_in_the_bulk_and_here_A": [[0.994, 1.26], [0.994, 1.125], [0.976, 0.736]], "the_cover": {"atoms_per_nm2": 7.4, "height_over_the_conductor's_highest_atom_A": 0.38, "bonds_within_1.25_times_its_shortest_A": {"Si": [1.78, 1.78], "Mo": [2.08]}, "percent_of_the_conductance": 3.5}, "percent_of_the_conductance_by_layer_from_the_top": [["Si", 0.9], ["Mo", 26.7], ["Si", 1.2], ["Si", 1.0], ["Mo", 9.6], ["Si", 1.2], ["Si", 0.7], ["Mo", 14.0], ["Si", 1.4], ["Si", 1.6], ["Mo", 31.7], ["Si", 6.4]]}, "structure_in_r²SCAN": {"repeat_A": [[3.2033, 0.0, 0.0], [1.6017, 4.2253, 0.0]], "currents'_directions": {"[010]": [1.0, 0.0, 0.0], "[1-1-1]": [0.354, 0.935, 0.0]}, "atoms_A": [["Si", 1.468, 5.452, 7.712], ["Mo", 3.07, 3.688, 8.619], ["Si", 3.07, 6.146, 9.506], ["Si", 1.468, 4.319, 10.485], ["Mo", -0.133, 2.514, 11.54], ["Si", 3.07, 4.946, 12.481], ["Si", 1.468, 3.131, 13.463], ["Mo", 1.468, 5.557, 14.472], ["Si", 3.07, 3.774, 15.551], ["Si", 3.07, 6.238, 16.287], ["Mo", 1.468, 4.457, 17.412], ["Si", 1.468, 2.172, 18.672], ["N", 3.07, 1.508, 19.053]]}, "notes_on_the_results": {"doubts": ["An atom moved by 1.6 Å from the bare film, so this has partly rebuilt itself, and may no longer have the named faces or the crystal's packing."]}, "run_times": ["r²SCAN relaxation of a bulk crystal, in VASP, 2 runs (3 atoms): 66 to 120 s each on 16 vCPUs (AMD EPYC).", "r²SCAN bands of a bulk crystal, in VASP (3 atoms): 1,870 s on 32 vCPUs (AMD EPYC).", "PBEsol relaxation of a bulk crystal, in VASP, 2 runs (3 atoms): 22 to 82 s each on 16 vCPUs (AMD EPYC).", "PBEsol bands of a bulk crystal, in VASP (3 atoms): 636 s on 32 vCPUs (AMD EPYC).", "RPBE relaxation of a bulk crystal, in VASP, 2 runs (3 atoms): 21 to 88 s each on 16 vCPUs (AMD EPYC).", "RPBE bands of a bulk crystal, in VASP (3 atoms): 575 s on 32 vCPUs (AMD EPYC).", "PBEsol relaxation of a film, in VASP, 10 runs (12 to 13 atoms): 85 to 1,168 s each on 16 vCPUs (AMD EPYC, Intel Xeon).", "r²SCAN relaxation of a film, in VASP, 3 runs (12 to 13 atoms): 880 to 1,285 s each on 16 vCPUs (AMD EPYC).", "r²SCAN single point of a film, in VASP, 7 runs (12 to 13 atoms): 350 to 943 s each on 16 vCPUs (AMD EPYC, Intel Xeon).", "r²SCAN bands of a film, in VASP, 2 runs (12 to 13 atoms): 4,344 to 5,272 s each on 16 vCPUs (AMD EPYC).", "r²SCAN single point of a bulk crystal, in VASP (3 atoms): 421 s on 16 vCPUs (AMD EPYC).", "PBEsol bands of a film, in VASP, 2 runs (12 to 13 atoms): 875 to 1,957 s each on 16 vCPUs (AMD EPYC, Intel Xeon).", "PBEsol single point of a bulk crystal, in VASP (3 atoms): 301 s on 16 vCPUs (AMD EPYC).", "RPBE bands of a film, in VASP, 2 runs (12 to 13 atoms): 733 to 3,140 s each on 16 vCPUs (AMD EPYC, Intel Xeon).", "RPBE single point of a bulk crystal, in VASP (3 atoms): 312 s on 16 vCPUs (AMD EPYC).", "PBEsol relaxation of a film, in VASP, which ended unfinished, 2 runs (13 atoms): 1,283 to 1,881 s each on 16 vCPUs (AMD EPYC).", "r²SCAN relaxation of a molecule, in VASP, 2 runs (2 atoms): 21 to 35 s each on 16 vCPUs (AMD EPYC).", "r²SCAN single point of a molecule, in VASP (2 atoms): 20 s on 16 vCPUs (AMD EPYC).", "PBEsol single point of a film, in VASP (12 atoms): 190 s on 16 vCPUs (Intel Xeon).", "PBEsol relaxation of a molecule, in VASP, 2 runs (2 atoms): 8 to 25 s each on 16 vCPUs (AMD EPYC, Intel Xeon).", "PBEsol single point of a molecule, in VASP (2 atoms): 11 s on 16 vCPUs (AMD EPYC).", "RPBE single point of a film, in VASP (12 atoms): 386 s on 16 vCPUs (AMD EPYC).", "RPBE relaxation of a molecule, in VASP, 2 runs (2 atoms): 7 to 18 s each on 16 vCPUs (AMD EPYC, Intel Xeon).", "RPBE single point of a molecule, in VASP (2 atoms): 19 s on 16 vCPUs (AMD EPYC)."]}